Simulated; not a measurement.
{"formula": "YRu2Zn2C", "space_group": "P4/mmm", "property": "plasma frequency and Fermi velocity", "method": {"name": "r²SCAN", "program": "The DFT code and BoltzTraP2 26.3.1", "known_error": "In our tests on 28 metals, its plasma frequencies missed the measured ones by 13% in the median and were mostly too high, most of all in the magnets Fe and FeSn, at 1.7 and 2.6 times the measured."}, "notes": ["BoltzTraP2 interpolated the bands from 220 irreducible k-points. The sums over the Fermi surface are at 300 K, without spin–orbit coupling. The plasma frequency is Drude's, unscreened. All electrons are taken to have one mean free path λ, which isn't calculated. Correlations that make electrons heavier are left out."], "values": {"plasma_frequency_eV": 4.24, "rms_fermi_velocity_1e5_m_per_s": 5.2, "resistivity_times_mean_free_path_1e-16_ohm_m2": 14.9, "lowest_plasma_frequency_eV": 3.77, "highest_plasma_frequency_eV": 4.45, "resistivity_times_mean_free_path_along_best_axis_1e-16_ohm_m2": 13.2, "resistivity_times_mean_free_path_along_worst_axis_1e-16_ohm_m2": 20.0}, "structure": {"cell": {"a": 4.069, "c": 5.419}, "sites": [["Y", "1a", 0, 0, 0], ["Ru", "2e", 0, 0.5, 0.5], ["Zn", "2h", 0.5, 0.5, 0.2177], ["C", "1b", 0, 0, 0.5]], "relaxed_in": "r²SCAN", "starting_structure": "a calculated one from the Alexandria database"}, "ground_state": {"method": "r²SCAN", "program": "dft", "energy_above_hull_meV_per_atom": 0, "magnetic_order": "none"}, "notes_on_the_results": {"notes": ["The plasma frequency is 4.45 eV in the ab plane and 3.77 along c, with a root mean square of 4.24. On their own k-mesh, these sums have 0.38 states per eV and atom at the Fermi level.", "The resistivity times λ is 13.2 × 10⁻¹⁶ Ω m² in the ab plane and 20.0 along c, with a harmonic mean of 14.9."]}, "run_times": {"this_property": ["r²SCAN single point with band energies, 3 runs (6 atoms, 490 k-points): from 12 s (bands at 90 k-points) to 17 s (bands at 320 k-points) on 4 vCPUs (AMD EPYC), summing to 43 s.", "BoltzTraP2, band interpolation and Boltzmann transport, 2 runs (6 atoms, 4 bands): 5 s (90 irreducible k-points) and 6 s (220 irreducible k-points) on 4 vCPUs (AMD EPYC).", "Together these used 3.6 vCPU-minutes."]}}